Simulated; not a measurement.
{"formula": "Be2CoF6", "space_group": "C2/c", "property": "Bader charges", "method": {"name": "r²SCAN+U (U = 2.3 eV on Co), with Bader's analysis of the density", "program": "our DFT code", "known_error": "In our tests on over 100 crystals, our DFT code's and VASP's mean charges of an element differed by 0.01 e in the median, and by about 0.3 e at most, in perchlorates, where our DFT code's match a calculation with all the electrons."}, "notes": ["Sites are numbered by element in the order of the structure's list, and are given only where an element's atoms differ by 0.05 e or more.", "A Bader charge is not an oxidation state: in a salt it's usually smaller, and in an alloy it also counts how the atoms share the space.", "Our own script averages the atoms' charges, and gives any maximum of the density on a bond between two like atoms of a non-metal or metalloid to those atoms.", "The remaining notes are on the crystal's structure and ground state.", "In our tests on five chlorides and bromides, the gap in r²SCAN with a U was up to 1.5 eV too narrow. We have tested no fluoride, whose gap may be several eV too narrow.", "r²SCAN+U can choose the wrong magnetic order, or give one to a crystal that really has none."], "caution": "The crystal's structure or ground state is in some doubt; see the notes after the results.", "values": {"mean_charges_e": {"Be": 1.79, "Co": 1.58, "F": -0.86}, "charges_of_unlike_sites_e": {"F1": -0.84, "F2": -0.9, "F3": -0.84}, "mean_basin_volumes_Å3": {"Be": 1.3, "Co": 9.4, "F": 14.4}}, "structure": {"cell": {"a": 9.554, "b": 8.722, "c": 5.154, "beta": 109.78}, "sites": [["Be", "8f", 0.1966, 0.0809, 0.2337], ["Co", "4e", 0, 0.3884, 0.25], ["F", "8f", 0.1267, 0.4336, 0.6509], ["F", "8f", 0.1422, 0.0098, 0.4596], ["F", "8f", 0.1476, 0.2475, 0.189]], "relaxed_in": "r²SCAN+U (U = 2.3 eV on Co)", "starting_structure": "a calculated one from the Alexandria database"}, "ground_state": {"method": "r²SCAN+U", "program": "our DFT code", "energy_above_hull_meV_per_atom": 26, "magnetic_order": "antiferromagnetic", "kind_of_order_is_decided_in_this_method": false}, "notes_on_the_results": {"notes": ["The basins leave out 2% of the cell, where the density is under 0.001 electrons per bohr³.", "The remaining notes are on the crystal's structure and ground state.", "The magnetic order is undecided, since the lowest states are too close to rank with confidence.", "The gap depends on the order: in r²SCAN+U and on the same k-points, another state, with a net moment of 3.0 μB per formula unit, has a gap that is 0.06 eV narrower."]}, "run_times": {"this_property": ["Our DFT code, r²SCAN+U single point with Bader charges (18 atoms, 196 k-points, spin-polarised): 56 s on 16 vCPUs (Intel Xeon)."]}}